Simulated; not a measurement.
{"formula": "Y3ScO6", "space_group": "R-3", "property": "Seebeck coefficient against doping and temperature", "of": {"carriers": "holes"}, "method": {"name": "Boltzmann equation at a constant relaxation time, on r²SCAN's bands with spin–orbit coupling", "program": "The DFT code and BoltzTraP2 26.3.1", "known_error": "In our only tests with gaps over 1 eV in r²SCAN, on three oxides and TiCoSb, whose gaps reach 2.2 eV, it fell short of all 14 measured coefficients, typically by a third."}, "notes": ["BoltzTraP2 interpolated the bands from 56 k-points that symmetry leaves distinct, and misses further points near the edges by about 4 meV.", "Each mass is that of one parabolic band with as many holes and the same conductivity or Seebeck coefficient.", "The values without an axis are for grains of all orientations side by side.", "While one sign of carrier conducts, the coefficient depends on how the relaxation time changes with energy, and not on its length. The second set of values has scattering in proportion to the density of states, which in doped crystals missed measurements by more, nearly always falling short, and sometimes had the wrong sign.", "Doping only moves the Fermi level in the static crystal's bands, which is crude at 10²¹ per cm³. Phonon drag and polarons are left out, and whether the crystal can be so doped or so heated isn't calculated.", "The remaining notes are on the crystal's structure and ground state.", "The gap in r²SCAN is typically 20 to 30% too narrow, by our tests."], "caution": "Some of these results are doubtful; see the notes after them.", "structure": {"cell": {"a": 9.444, "c": 10.956}, "sites": [["Y", "18f", 0.0412, 0.267, 0.2058], ["Sc", "3a", 0, 0, 0], ["Sc", "3b", 0, 0, 0.5], ["O", "18f", 0.0277, 0.1856, 0.8797], ["O", "18f", 0.0274, 0.2092, 0.4033]], "relaxed_in": "r²SCAN", "starting_structure": "a calculated one from the Materials Cloud three-dimensional crystals database, as copied in the data set Massive Atomic Diversity"}, "values": {"net_doping_per_cm3": [1e+18, 1e+19, 1e+20, 1e+21], "seebeck_coefficient_microvolt_per_K": {"300 K": [778, 580, 382, 190], "600 K": [846, 647, 449, 252], "900 K": [879, 681, 482, 284]}, "seebeck_coefficient_with_scattering_by_density_of_states_microvolt_per_K": {"300 K": [664, 466, 273, 113], "600 K": [797, 598, 401, 213], "900 K": [855, 657, 459, 265]}, "seebeck_coefficient_by_axis_microvolt_per_K": {"a": {"300 K": [775, 577, 380, 188], "600 K": [840, 641, 443, 245], "900 K": [871, 673, 474, 276]}, "c": {"300 K": [790, 592, 394, 199], "600 K": [869, 670, 472, 276], "900 K": [905, 706, 508, 310]}}, "conductivity_over_relaxation_time_1e18_per_ohm_m_s": {"300 K": [0.004, 0.04, 0.4, 3.5], "600 K": [0.0024, 0.024, 0.24, 2.3], "900 K": [0.0018, 0.018, 0.18, 1.8]}, "conductivity_over_relaxation_time_by_axis_1e18_per_ohm_m_s": {"a": {"300 K": [0.0049, 0.049, 0.48, 4.3], "600 K": [0.0029, 0.029, 0.29, 2.7], "900 K": [0.0021, 0.021, 0.21, 2.0]}, "c": {"300 K": [0.0022, 0.022, 0.22, 2.0], "600 K": [0.0015, 0.015, 0.15, 1.4], "900 K": [0.0013, 0.013, 0.13, 1.3]}}, "fermi_level_below_the_valence_band_top_eV": {"300 K": [-0.17, -0.11, -0.05, 0.02], "600 K": [-0.4, -0.28, -0.16, -0.04], "900 K": [-0.65, -0.48, -0.3, -0.11]}, "conductivity_mass_in_electron_masses": {"300 K": [7.0, 7.0, 7.1, 8.0], "600 K": [12, 12, 12, 12], "900 K": [15, 15, 15, 16]}, "seebeck_mass_in_electron_masses": {"300 K": [9.0, 9.0, 9.1, 8.8], "600 K": [7.7, 7.7, 7.6, 7.4], "900 K": [6.6, 6.6, 6.6, 6.4]}, "highest_power_factor_over_relaxation_time_1e10_W_per_m_K2_s": {"300 K": 13, "600 K": 14, "900 K": 14}, "doping_at_that_power_factor_per_cm3": {"300 K": 1e+21, "600 K": 1e+21, "900 K": 1e+21}, "seebeck_coefficient_at_that_power_factor_microvolt_per_K": {"300 K": 190, "600 K": 252, "900 K": 284}, "gap_of_these_bands_eV": 5.18}, "ground_state": {"method": "r²SCAN", "program": "dft", "energy_above_hull_meV_per_atom": 0, "magnetic_order": "none"}, "notes_on_the_results": {"notes": ["The holes are so heavy that they may hop rather than move in bands, which the calculation assumes.", "The bands have a gap of 5.18 eV, against a gap of 5.20 eV without spin–orbit coupling.", "Within 0.3 eV of their top, the valence bands have maxima at Γ (one valley), at Γ (one valley, 0.02 eV lower), at the zone-boundary point k = (0.5, 0.5, 0) (3 valleys, 0.04 eV lower), at Γ (one valley, 0.12 eV lower) and further off at other points. Here k is in the reciprocal axes of the conventional cell. Valleys with a barrier of under 15 meV between them count as one.", "The highest power factor is sought among the dopings of 10¹⁷ to 10²¹ per cm³ that give the coefficient the carriers' own sign, and leave the Fermi level within 0.5 eV of the gap. At 300, 600 and 900 K it is still rising at one of those limits."]}, "run_times": {"this_property": ["r²SCAN+SOC single point with band energies, 3 runs (20 atoms, 54 k-points): from 40 s (bands at 26 k-points) to 58 s (bands at 15 k-points) on 16 vCPUs, summing to 2.4 min.", "BoltzTraP2, band interpolation and Boltzmann transport (20 atoms, 24 bands, 56 irreducible k-points): 5 s on 4 vCPUs (Intel Xeon).", "BoltzTraP2, band interpolation and search for valleys (20 atoms, 24 bands, 56 irreducible k-points): 2 s on 4 vCPUs (Intel Xeon).", "Together these used 39 vCPU-minutes."]}}